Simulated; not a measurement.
{"formula": "CrVO3", "space_group": "P1", "property": "orbital make-up of the electronic states", "method": {"name": "r²SCAN+U (U = 1 eV on Cr and 1 eV on V), with Löwdin's projections of the states", "program": "our DFT code", "known_error": "In our tests on eleven compounds of Cr to Ni, VASP's U, which acts on other orbitals than our DFT code's, gave the d states 1 to 9 points more of the valence edge, in one made the lowest empty state another band's, and moved the d states' centre up by up to 0.4 eV and the anion's p down by up to 0.6 in the five where those were compared, while another choice of orbitals often changes a share by 10 to 60% of itself."}, "notes": ["Our DFT code projects the states on free atoms' orbitals, made orthogonal by Löwdin's method, and our own script averages over energy, so counts and shares are approximate.", "A shell's centre is the mean energy of the middle 80% of its filled states, over all its element's atoms, and its marks are the means around their 10% and 90% points. Its count includes its share of the bonds, so a formally empty shell has one too.", "What a shell has below the lowest energy that is counted, as in the 2s bands of N, O and F, is left out, so its count can be short.", "Energies are from the valence-band top, and states are counted down to −12 eV. A shell may have gaps between its marks, so its centre is a mean and needn't be a level. Weight in a distant band can pull a mark far out, and the centre too.", "The U lowers the filled states of the shell that it acts on and raises the empty ones, so these figures depend on its size.", "The shares of the highest filled and the lowest empty state are means over any states that are degenerate with them. Those within 0.3 eV can differ, since a flatter band nearby can outweigh that state.", "The rest of the states lies in shells that aren't named, such as most elements' outer s, or in no orbital, as between the atoms. Most metals' empty p shells aren't projected on, so their neighbours' counts and shares take in part of that weight.", "The remaining notes are on the crystal's structure and ground state.", "In our tests on oxides, the gap in r²SCAN with a U missed measured ones by 0.5 eV on average, and was about as often too wide as too narrow.", "r²SCAN+U can choose the wrong magnetic order, or give one to a crystal that really has none."], "caution": "The crystal's structure or ground state is in some doubt; see the notes after the results.", "structure": {"cell": {"a": 4.992, "b": 5.429, "c": 8.644, "alpha": 105.4, "beta": 90.03, "gamma": 117.37}, "sites": [["Cr", "1a", 0, 0, 0], ["Cr", "1a", 0.0398, 0.0834, 0.3488], ["Cr", "1a", 0.2496, 0.5006, 0.749], ["Cr", "1a", 0.4982, 0.001, 0.5012], ["V", "1a", 0.2964, 0.5931, 0.0989], ["V", "1a", 0.5461, 0.0936, 0.8485], ["V", "1a", 0.7441, 0.4913, 0.2511], ["V", "1a", 0.7931, 0.5924, 0.5994], ["O", "1a", 0.2004, 0.7946, 0.3009], ["O", "1a", 0.2387, 0.7911, 0.9504], ["O", "1a", 0.2486, 0.7935, 0.646], ["O", "1a", 0.2968, 0.2874, 0.2022], ["O", "1a", 0.294, 0.2914, 0.8942], ["O", "1a", 0.3339, 0.2883, 0.5488], ["O", "1a", 0.7022, 0.7882, 0.8007], ["O", "1a", 0.7423, 0.7961, 0.4535], ["O", "1a", 0.7436, 0.7937, 0.1457], ["O", "1a", 0.7968, 0.2893, 0.3964], ["O", "1a", 0.8019, 0.294, 0.7007], ["O", "1a", 0.8389, 0.289, 0.0499]], "relaxed_in": "r²SCAN+U (U = 1 eV on Cr and 1 eV on V)", "starting_structure": "a calculated one from the Materials Project"}, "values": {"filled_shells": {"Cr 3d": {"electrons_per_atom": 4.1, "centre_eV": -3.18, "lower_mark_eV": -6.4, "upper_mark_eV": -1.3}, "V 3d": {"electrons_per_atom": 3.1, "centre_eV": -2.49, "lower_mark_eV": -6.2, "upper_mark_eV": -0.2}, "O 2p": {"electrons_per_atom": 5.0, "centre_eV": -4.65, "lower_mark_eV": -6.6, "upper_mark_eV": -2.5}}, "shares_within_0.3_eV_of_the_valence_band_top_percent": {"V 3d": 74, "O 2p": 19, "Cr 3d": 5, "the rest": 2}, "shares_within_0.3_eV_of_the_conduction_band_bottom_percent": {"V 3d": 79, "O 2p": 11, "Cr 3d": 8, "the rest": 2}, "shares_of_the_highest_filled_state_percent": {"V 3d": 72, "O 2p": 20, "Cr 3d": 6, "the rest": 2}, "shares_of_the_lowest_empty_state_percent": {"V 3d": 77, "O 2p": 13, "Cr 3d": 7, "the rest": 3}}, "ground_state": {"method": "r²SCAN+U", "program": "our DFT code", "energy_above_hull_meV_per_atom": 5, "magnetic_order": "antiferromagnetic"}, "notes_on_the_results": {"notes": ["The remaining notes are on the crystal's structure and ground state.", "The electrons with a U may settle in several states, and this is the lowest that a search found in this cell."]}, "run_times": {"this_property": ["Our DFT code, r²SCAN+U single point with density of states (40 atoms, 45 k-points, 462-point k-mesh for the density of states, spin-polarised): 7.1 min on 16 vCPUs (AMD EPYC)."]}}